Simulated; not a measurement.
{"formula": "BaCuPuTe3", "space_group": "Cmcm", "property": "refractive index and optical absorption", "method": {"name": "r²SCAN+rVV10 by independent particles, moved to HSE06's gap, without excitons, local fields, phonons or spin–orbit coupling", "program": "dft", "known_error": "We have no test on magnets, and in our tests on 54 other crystals with direct gaps over 1.2 eV, it missed the refractive index measured below the gap by 3% on average."}, "notes": ["In a magnet one shift for all transitions is crude, and those within an ion's own shell, which colour many such crystals, are missing. With Pu, spin–orbit coupling could lower the edge by anything from almost nothing to about 1.2 eV, and no value from this spectrum is corrected for that. If p, d or f levels of Pu and Te form a band edge, spin–orbit coupling mixes them, which can brighten a weak or forbidden transition, though not one that parity forbids, and can shrink the spread between polarisations. r²SCAN+rVV10 misplaces the f levels of Pu, so the transitions from or to them are unreliable.", "Spin–orbit coupling, which is left out, splits a partly filled f shell, and may change the gap and this spectrum markedly.", "The onsets share the error of HSE06's gap. We have no test on such magnets, and in our tests on four magnetic dioxides of actinides HSE06 missed the measured gap by 0.3 eV on average.", "The remaining notes are on the crystal's structure and ground state.", "A partly filled 5f shell has several states in r²SCAN, and a calculation can end in one that is up to 0.1 eV per atom above the lowest, with another gap and another ranking of the magnetic orders.", "Spin–orbit coupling, which is left out, splits the 5f bands of plutonium, and may change the band gap markedly.", "r²SCAN+rVV10 can choose the wrong magnetic order, or give one to a crystal that really has none."], "caution": "Some of these results are doubtful; see the notes after them.", "structure": {"cell": {"a": 4.452, "b": 14.832, "c": 11.542}, "sites": [["Ba", "4c", 0, 0.2517, 0.25], ["Cu", "4c", 0, 0.534, 0.25], ["Pu", "4a", 0, 0, 0], ["Te", "4c", 0, 0.9303, 0.25], ["Te", "8f", 0, 0.3611, 0.5658]], "relaxed_in": "r²SCAN+rVV10", "starting_structure": "a calculated one from the Alexandria database"}, "values": {"refractive_index_at_long_wavelengths": 2.97, "electronic_permittivity": 8.79, "refractive_index_at_589_nm": 2.96, "refractive_index_at_589_nm_by_polarisation": {"along a": 3.04, "along b": 3.03, "along c": 2.81}, "birefringence_at_long_wavelengths": 0.268, "birefringence_at_589_nm": 0.229, "abbe_number": null, "onset_of_direct_absorption_at_1_per_μm_eV": 1.16, "onset_above_band_gap_eV": 0.18, "onset_of_direct_absorption_at_10_per_μm_eV": 1.52, "direct_absorption_at_589_nm_per_μm": 9.3, "efficiency_of_an_ideal_solar_cell_0.5_μm_thick_by_direct_absorption_percent": 27.4}, "ground_state": {"method": "r²SCAN+rVV10", "program": "dft", "energy_above_hull_meV_per_atom": 0, "magnetic_order": "antiferromagnetic"}, "notes_on_the_results": {"notes": ["Every transition is moved up by 0.45 eV, which makes the least direct gap 0.98 eV, as in HSE06. That is also its band gap.", "The transition across r²SCAN+rVV10's least direct gap is forbidden or nearly so: its Kane energy 2|p|²/m is under 0.01 eV. The first transition at that point whose mean Kane energy is 1 eV or more lies 1.25 eV higher.", "Some polarisation reaches 1 per μm at 1.12 eV, and at 1.41 eV all of them do, a spread of 0.29 eV. By axis, it is first reached at 1.34 eV along a, 1.41 eV along b and 1.12 eV along c.", "Up to 8 eV, the mean ε₂, smoothed by 0.1 eV, has peaks of 3.6 at 1.6 eV and 11 at 4.2 eV.", "Light of 589 nm lies above the direct gap, so the index there is the real part of a complex one, which we haven't tested and which can change fast with the wavelength. The mean index rises by 0.0920 from 656 to 486 nm, for an Abbe number of 21.3, which doesn't count, since the crystal absorbs at or near those wavelengths.", "Sunlight (AM1.5G) offers 49.1 mA/cm² above the band gap of 0.98 eV, of which a film 500 nm thick on a mirror, with no reflection at its front, absorbs 43.0. With only the radiative loss of a perfect absorber with that gap, a film's efficiency would be 27.4%.", "The remaining notes are on the crystal's structure and ground state.", "The ground state's moments on plutonium are the spins alone, without the orbital moments that spin–orbit coupling brings. The real moments on plutonium, and their order, may be quite different, or they may vanish.", "In r²SCAN+rVV10, a gap as narrow as this crystal's is often half the real one, or less."]}, "run_times": {"this_property": ["HSE06 single point with band energies, 3 runs (24 atoms, 12 k-points, bands at 4 k-points, spin-polarised): 39 to 95 min each on 32 vCPUs (Intel Xeon), summing to 2.9 h.", "PBEsol+U single point (24 atoms, 4 k-points, spin-polarised): 4.6 min on 16 vCPUs (Intel Xeon).", "PBEsol+U single point (24 atoms, 4 k-points, spin-polarised): 76 s on 4 vCPUs (Intel Xeon).", "PBEsol+U search for the lowest filling of the orbitals (24 atoms, 4 k-points, spin-polarised, light settings): 13 min on 4 vCPUs (Intel Xeon).", "r²SCAN+rVV10 single point with independent-particle optics, 2 runs (24 atoms, 60 k-points, spin-polarised): 12 min (1 k-point for the optics, 107 empty bands) and 65 min (200 empty bands, k·p interpolation between the k-points) on 16 vCPUs (Intel Xeon).", "Together these used 116 vCPU-hours."]}}